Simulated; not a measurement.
{"formula": "Sr3Pt8Ge", "space_group": "R3m", "property": "orbital make-up of the electronic states", "method": {"name": "r²SCAN, with Löwdin's projections of the states", "program": "our DFT code", "known_error": "In our tests on 61 crystals, our DFT code and VASP agreed within 0.05 eV on a centre and 1 point on a share nine times in ten, but another choice of orbitals often changes a share by 10 to 60% of itself, and typically moves a centre by 0.1 eV, or by 0.3 for an early metal's d and 0.7 for a metal's p."}, "notes": ["Our DFT code projects the states on free atoms' orbitals, made orthogonal by Löwdin's method, and our own script averages over energy, so counts and shares are approximate.", "A shell's centre is the mean energy of the middle 80% of its filled states, over all its element's atoms, and its marks are the means around their 10% and 90% points. Its count includes its share of the bonds, so a formally empty shell has one too.", "Energies are from the Fermi level, and states are counted down to −12 eV, or −17 for Ge 4s and Ge 4p. A shell may have gaps between its marks, so its centre is a mean and needn't be a level. Weight in a distant band can pull a mark far out, and the centre too.", "Densities of states are of both spins, and are converged to about 5%, except beside narrow peaks and in dips. Those at the Fermi level are averaged over about 0.1 eV, so beside a steep edge they take in its tail.", "The rest of the states lies in shells that aren't named, such as most elements' outer s, or in no orbital, as between the atoms. Most metals' empty p shells aren't projected on, so their neighbours' counts and shares take in part of that weight.", "The empty d shell of Sr is projected on for the shares, and not for the counts.", "The d shell of Sr is wide enough to take in part of the neighbours' states, so its weight at the Fermi level can be too high.", "These states are calculated without spin–orbit coupling, which would split Pt 5d."], "values": {"filled_shells": {"Pt 5d": {"electrons_per_atom": 9.1, "centre_eV": -3.15, "lower_mark_eV": -5.2, "upper_mark_eV": -1.3}, "Ge 4s": {"electrons_per_atom": 1.7, "centre_eV": -8.23, "lower_mark_eV": -10.2, "upper_mark_eV": -1.8}, "Ge 4p": {"electrons_per_atom": 2.6, "centre_eV": -3.7, "lower_mark_eV": -6.0, "upper_mark_eV": -0.5}}, "states_at_the_fermi_level_per_eV_per_atom": 0.56, "mean_states_per_eV_per_atom_in_ranges_from_the_fermi_level": {"−1.5 to 0 eV": 0.64, "−0.3 to 0 eV": 0.47, "0 to 0.3 eV": 0.54, "0 to 1.5 eV": 0.4}, "shares_at_the_fermi_level_percent": {"Pt 5d": 56, "Ge 4p": 13, "Sr 4d": 12, "the rest": 18}, "states_at_the_fermi_level_per_eV_per_atom_of_its_element": {"Sr 4d": 0.27, "Pt 5d": 0.47, "Ge 4s": 0.024, "Ge 4p": 0.88}}, "structure": {"cell": {"a": 5.53, "c": 26.819}, "sites": [["Sr", "3a", 0, 0, 0], ["Sr", "3a", 0, 0, 0.1317], ["Sr", "3a", 0, 0, 0.5202], ["Pt", "3a", 0, 0, 0.3163], ["Pt", "3a", 0, 0, 0.8192], ["Pt", "9b", 0.1635, 0.8365, 0.4025], ["Pt", "9b", 0.1669, 0.8331, 0.9017], ["Ge", "3a", 0, 0, 0.665]], "relaxed_in": "r²SCAN", "starting_structure": "a calculated one from the Alexandria database"}, "ground_state": {"method": "r²SCAN", "program": "our DFT code", "energy_above_hull_meV_per_atom": 88, "magnetic_order": "none"}, "notes_on_the_results": {"notes": ["Within 1.5 eV of the Fermi level the density of states, per eV and atom and averaged over about 0.1 eV, is highest (1.54) at the lower end of that range. Within 1.5 eV of the Fermi level it is lowest (0.15) at +1.25 eV."]}, "run_times": {"this_property": ["Our DFT code, r²SCAN single point with density of states, 2 runs (12 atoms, 8×8×8 k-mesh, 14×14×14 k-mesh for the density of states): 2.6 to 3.2 min each on 16 vCPUs (Intel Xeon).", "Of these, the runs added for the analysis of the shells (methods run: r²SCAN) used 51 vCPU-minutes.", "Of these, the runs added for the analysis of the Fermi level (methods run: r²SCAN) used 42 vCPU-minutes.", "A calculation may also rest on runs that weren't added for it."]}}